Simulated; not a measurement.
{"formula": "CaNiP2O7", "space_group": "P-1", "property": "dielectric response", "method": {"name": "r²SCAN+U (U = 2.4 eV on Ni) finite displacements for the vibrations and the Born charges, by forces and Berry phases, and HSE06 perturbation theory for the electronic permittivity, at 0 K, in its magnetic order", "program": "dft", "known_error": "In our tests of this method on magnetic insulators in which HSE06 gave a value, most of them with a U, the electronic permittivity was typically 5% from the measured one (12 crystals, whose mean errors reached 10%), and the static one typically 7% (15, many measured at room temperature, whose mean errors reached 21%)."}, "notes": ["Perturbation theory here doesn't take r²SCAN with spin, so the electronic permittivity is HSE06's, on the same structure.", "The indices and the reflectance, at normal incidence, hold well below the gap and above the vibrations, and the polarisability is by Clausius and Mossotti's relation. A single permittivity is a mean over directions, and the single index and the reflectance follow from the mean electronic permittivity. The principal indices are listed lowest first, and the birefringence is their spread.", "Tensors have x along a and y in the plane of a and b, and a Born tensor is that of the atom at its site's listed position, with a row for each direction of the field. An element's sites are numbered in the structure's order.", "The listed frequencies are harmonic, at Γ and transverse, with each degenerate set given once. Stability away from Γ wasn't calculated.", "The remaining notes are on the crystal's structure and ground state.", "In our tests on oxides of divalent Mn or Ni, the gap in r²SCAN with a U was mostly too narrow, by up to 1.8 eV.", "r²SCAN+U can choose the wrong magnetic order, or give one to a crystal that really has none."], "caution": "The crystal's structure or ground state is in some doubt; see the notes after the results.", "values": {"static_permittivity": 7.97, "electronic_permittivity": 2.86, "ionic_permittivity": 5.1, "refractive_index": 1.69, "principal_refractive_indices": [1.678, 1.696, 1.703], "birefringence": 0.025, "reflectance_below_the_gap": 0.066, "electronic_polarisability_Å3_per_formula_unit": 11.4, "static_permittivity_tensor": [[8.49, 0.35, 1.21], [0.35, 7.25, 0.14], [1.21, 0.14, 8.16]], "electronic_permittivity_tensor": [[2.82, 0, 0.01], [0, 2.9, 0.01], [0.01, 0.01, 2.88]], "born_charges_e": [{"site": "Ca", "mean": 2.53, "tensor": [[2.48, 0.09, -0.14], [0.09, 2.53, 0.01], [-0.25, 0.05, 2.57]]}, {"site": "Ni", "mean": 2.29, "tensor": [[2.2, 0.03, 0.05], [-0.03, 2.41, -0.1], [0.15, -0.02, 2.26]]}, {"site": "P1", "mean": 3.55, "tensor": [[3.49, -0.29, 0.15], [0.23, 3.38, -0.1], [0.14, 0.14, 3.78]]}, {"site": "P2", "mean": 3.58, "tensor": [[3.44, 0.18, 0.16], [-0.19, 3.71, 0.44], [0.08, -0.08, 3.59]]}, {"site": "O1", "mean": -1.7, "tensor": [[-1.56, 0.44, -0.37], [0.36, -1.43, 0.37], [-0.32, 0.33, -2.13]]}, {"site": "O2", "mean": -1.69, "tensor": [[-1.98, -0.31, 0.37], [-0.33, -1.72, 0.2], [0.42, 0.22, -1.38]]}, {"site": "O3", "mean": -1.59, "tensor": [[-1.16, 0.08, 0], [0.1, -2.49, -0.06], [-0.02, -0.04, -1.12]]}, {"site": "O4", "mean": -1.7, "tensor": [[-1.67, -0.74, -0.4], [-0.61, -1.86, -0.31], [-0.23, -0.15, -1.58]]}, {"site": "O5", "mean": -1.76, "tensor": [[-1.54, -0.25, -0.37], [-0.35, -1.66, -0.33], [-0.42, -0.45, -2.08]]}, {"site": "O6", "mean": -1.68, "tensor": [[-1.52, 0.25, -0.26], [0.29, -1.34, 0.22], [-0.36, 0.37, -2.18]]}, {"site": "O7", "mean": -1.82, "tensor": [[-2.18, 0.53, 0.81], [0.44, -1.55, -0.33], [0.82, -0.37, -1.74]]}], "infrared_active_frequencies_cm-1": [101, 126, 175, 198, 208, 215, 221, 245, 261, 282, 307, 313, 361, 387, 413, 458, 493, 510, 536, 548, 560, 613, 716, 911, 981, 1023, 1041, 1113, 1156, 1171], "permittivity_that_each_adds": [0.37, 1.06, 0.24, 0.14, 0.23, 0.38, 0.35, 0.22, 0.36, 0.03, 0.32, 0.13, 0.05, 0.02, 0.02, 0.02, 0.06, 0.01, 0.2, 0.16, 0.08, 0.02, 0.04, 0.15, 0.02, 0.03, 0.18, 0.05, 0.11, 0.05], "other_optical_frequencies_cm-1": [97, 116, 130, 157, 162, 170, 192, 204, 214, 220, 229, 271, 287, 301, 313, 363, 383, 400, 440, 489, 508, 540, 568, 580, 621, 738, 912, 986, 1041, 1060, 1086, 1164, 1182], "highest_polar_longitudinal_frequency_cm-1": 1253}, "structure": {"cell": {"a": 6.498, "b": 6.474, "c": 6.453, "alpha": 80.73, "beta": 83.99, "gamma": 68.14}, "sites": [["Ca", "2i", 0.2562, 0.2799, 0.4102], ["Ni", "2i", 0.2179, 0.9071, 0.8596], ["P", "2i", 0.2396, 0.7896, 0.3663], ["P", "2i", 0.3409, 0.3603, 0.8889], ["O", "2i", 0.1259, 0.9612, 0.1814], ["O", "2i", 0.1092, 0.6504, 0.473], ["O", "2i", 0.1884, 0.596, 0.9135], ["O", "2i", 0.25, 0.2212, 0.783], ["O", "2i", 0.3156, 0.8988, 0.5229], ["O", "2i", 0.4522, 0.2296, 0.0914], ["O", "2i", 0.459, 0.6075, 0.2756]], "relaxed_in": "r²SCAN+U (U = 2.4 eV on Ni)", "starting_structure": "a calculated one from the Materials Project"}, "ground_state": {"method": "r²SCAN+U", "program": "dft", "energy_above_hull_meV_per_atom": 6, "magnetic_order": "antiferromagnetic"}, "notes_on_the_results": {"notes": ["Of the 5.10 that the ions add to the mean permittivity, 1.06 comes from the vibration at 126 cm⁻¹ (kinetic energy 74% Ca and 18% O). The lowest vibration that adds 0.1 or more is at 101 cm⁻¹ (39% O, 35% Ca, 15% Ni and 11% P), and adds 0.37. The polar vibrations' mean frequency, weighted by what each adds and taken over inverse squares, is 183 cm⁻¹.", "The lowest optical vibration's kinetic energy is 57% Ca and 26% O, and the highest one's 59% O and 40% P.", "The structure's symmetry forbids piezoelectricity.", "For comparison, the crystal was relaxed again and calculated wholly in PBEsol, with a U of 6.2 eV on Ni. Its volume there is 0.1% smaller. That gives a mean electronic permittivity of 3.15 and a static one of 8.44, with the lowest vibration at 100 cm⁻¹. That relaxation, and any run in PBEsol with phonons or Berry phases, count in this record's times, but not in its values.", "The remaining notes are on the crystal's structure and ground state.", "The crystal's relaxation moved far from the starting structure."]}, "run_times": {"this_property": ["r²SCAN+U finite-difference Γ-point phonons with their ground state (44 atoms, 24 k-points, spin-polarised): 2.8 h on 16 vCPUs (AMD EPYC).", "r²SCAN+U single point with Berry-phase polarisation, 67 runs (44 atoms, 36 k-points, spin-polarised): 3.1 to 6.8 min each on 16 vCPUs (AMD EPYC), summing to 5.5 h.", "HSE06 single point (44 atoms, 6 k-points, spin-polarised): 56 s on 16 vCPUs (AMD EPYC).", "HSE06 DFPT permittivity and Born charges with their ground state (44 atoms, 6 k-points, spin-polarised): 23 min on 32 vCPUs (AMD EPYC).", "PBEsol+U single point, 2 runs (44 atoms, spin-polarised): 23 s (24 k-points) and 34 s (90 k-points) on 16 vCPUs (AMD EPYC).", "PBEsol+U relaxation (44 atoms, 24 k-points, spin-polarised, 8 steps): 31 s on 16 vCPUs (AMD EPYC).", "PBEsol+U single point with band energies, 2 runs (44 atoms, 90 k-points, spin-polarised): 63 s (bands at 29 k-points) and 1.8 min (bands at 107 k-points) on 16 vCPUs (AMD EPYC).", "PBEsol+U DFPT Γ-point phonons, permittivity and Born charges with their ground state (44 atoms, 24 k-points, spin-polarised): 2.3 h on 16 vCPUs (AMD EPYC).", "Together these used 182 vCPU-hours."]}}